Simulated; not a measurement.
{"formula": "YAlO3", "space_group": "Pnma", "property": "relaxed structure and ground state", "method": {"name": "revPBE", "program": "dft", "in_general": "The crystal is relaxed with density functional theory in a plane-wave PAW code, using revPBE, a GGA functional, with spin. DFT starts from a learned potential's guess (PET-MAD or PET-OMat) where that lies near the starting structure, and from the starting structure too where the guess goes far. A few collinear magnetic orders are tried wherever a moment survives, and the relaxation keeps the starting symmetry unless such an order lowers it. All this is at 0 K, for perfectly ordered crystals, without zero-point energy, spin–orbit coupling, a Hubbard U or long-range dispersion forces."}, "structure": {"cell": {"a": 5.419, "b": 7.488, "c": 5.242}, "sites": [["Y", "4c", 0.0561, 0.25, 0.4863], ["Al", "4a", 0, 0, 0], ["O", "4c", 0.4746, 0.25, 0.5893], ["O", "8d", 0.2046, 0.547, 0.7047]], "relaxed_in": "revPBE", "starting_structure": "a calculated one from the Materials Project", "before_relaxation": {"space_group": "Pnma", "cell": {"a": 5.317, "b": 7.372, "c": 5.176}, "sites": [["Y", "4c", 0.0523, 0.25, 0.4881], ["Al", "4a", 0, 0, 0], ["O", "4c", 0.4787, 0.25, 0.5832], ["O", "8d", 0.2066, 0.5439, 0.7063]]}}, "values": {"volume_Å3_per_atom": 10.63, "density_g_per_cm3": 5.12, "formation_energy_eV_per_atom": -3.119, "band_gap_eV": 5.66, "least_direct_gap_eV": 5.69, "magnetic_order": "none"}, "notes_on_the_results": {"notes": ["Relaxed YAlO₃: space group Pnma, 20 atoms in the primitive cell, 10.63 Å³ per atom, 5.12 g/cm³", "Neighbours: Y has 8 O at 2.27 to 2.63 Å [1 more O at 3.05 Å]. Al has 6 O (2 at 1.93, 2 at 1.94 and 2 at 1.96 Å) [AlO₆ octahedron]. O1 has 2 Al at 1.93 Å (151° apart) and 2 Y at 2.27 and 2.33 Å. O2 has 2 Al at 1.94 and 1.96 Å (151° apart) and 3 Y (1 at 2.30, 1 at 2.48 and 1 at 2.63 Å). The shortest Y–Al distance is 3.05 Å, Y–Y 3.67 Å and Al–Al 3.74 Å.", "Formation energy: −3.119 eV per atom, from hcp Y (space group P6_3/mmc), fcc Al (space group Fm-3m) and O₂ molecules.", "Magnetism: no moments survive from a start with parallel spins.", "Band gap (revPBE): 5.66 eV, indirect, from Γ to a point near k = (0, 0, 0.2). At their nearest, the two edges' k-points lie 0.24 Å⁻¹ apart. The least direct gap is 5.69 eV, at Γ. Here k is in the reciprocal axes of the conventional cell."]}, "run_times": {"this_calculation": ["revPBE single point, 2 runs (20 atoms): 9 s (54 k-points, spin-polarised) and 13 s (200 k-points) on 4 vCPUs (Intel Xeon).", "revPBE relaxation (20 atoms, 54 k-points, 6 steps): 12 s on 4 vCPUs (Intel Xeon).", "revPBE single point with band energies, 2 runs (20 atoms, 54 k-points): 8 s (bands at 73 k-points) and 9 s (bands at 18 k-points) on 4 vCPUs (AMD EPYC).", "Together these used 3.4 vCPU-minutes."]}}